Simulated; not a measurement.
{"formula": "La4Ni2Au5", "space_group": "P2/m", "property": "plasma frequency and Fermi velocity", "method": {"name": "r²SCAN", "program": "The DFT code and BoltzTraP2 26.3.1", "known_error": "In our tests on 28 metals, its plasma frequencies missed the measured ones by 13% in the median and were mostly too high, most of all in the magnets Fe and FeSn, at 1.7 and 2.6 times the measured."}, "notes": ["BoltzTraP2 interpolated the bands from 4472 irreducible k-points. The sums over the Fermi surface are at 300 K, without spin–orbit coupling. The plasma frequency is Drude's, unscreened. All electrons are taken to have one mean free path λ, which isn't calculated. Correlations that make electrons heavier are left out."], "values": {"plasma_frequency_eV": 3.25, "rms_fermi_velocity_1e5_m_per_s": 3.68, "resistivity_times_mean_free_path_1e-16_ohm_m2": 18.3, "lowest_plasma_frequency_eV": 2.95, "highest_plasma_frequency_eV": 3.63, "resistivity_times_mean_free_path_along_best_axis_1e-16_ohm_m2": 15.1, "resistivity_times_mean_free_path_along_worst_axis_1e-16_ohm_m2": 22.1}, "structure": {"cell": {"a": 7.307, "b": 3.98, "c": 8.939, "beta": 90.41}, "sites": [["La", "2m", 0.2565, 0, 0.61], ["La", "2m", 0.2871, 0, 0.1461], ["Ni", "2n", 0.4494, 0.5, 0.3746], ["Au", "1b", 0, 0.5, 0], ["Au", "2n", 0.0884, 0.5, 0.3575], ["Au", "2n", 0.3607, 0.5, 0.8732]], "relaxed_in": "r²SCAN", "starting_structure": "a calculated one from the Alexandria database"}, "ground_state": {"method": "r²SCAN", "program": "dft", "energy_above_hull_meV_per_atom": 53, "magnetic_order": "none"}, "notes_on_the_results": {"notes": ["The plasma frequency is 3.63 eV along b, 3.13 at 3° from [10−1] and 2.95 at 15° from [101], with a root mean square of 3.25. On their own k-mesh, these sums have 0.70 states per eV and atom at the Fermi level.", "The resistivity times λ is 15.1 × 10⁻¹⁶ Ω m² along b, 19.2 at 5° from [10−1] and 22.1 at 17° from [101], with a harmonic mean of 18.3."]}, "run_times": {"this_property": ["r²SCAN single point with band energies, 13 runs (11 atoms, 168 k-points): from 15 s (bands at 231 k-points) to 62 s (bands at 320 k-points) on 16 vCPUs, summing to 8.2 min.", "BoltzTraP2, band interpolation and Boltzmann transport, 4 runs (11 atoms): from 3 s (8 bands, 84 irreducible k-points) to 19 s (9 bands, 1,638 irreducible k-points) on 4 vCPUs (AMD EPYC), summing to 33 s.", "BoltzTraP2, band interpolation and Boltzmann transport (11 atoms, 9 bands, 4,472 irreducible k-points): 1.8 min on 32 vCPUs (AMD EPYC).", "Together these used 3.2 vCPU-hours."]}}